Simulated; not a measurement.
{"formula": "Ti4TaIn", "space_group": "C2/m", "property": "electric field gradients and quadrupole couplings", "method": {"name": "r²SCAN", "program": "dft", "known_error": "In our tests on 74 crystals, none a known magnet or with a U, 83 quadrupole couplings lay typically 10% from the measured ones, but small ones can be far off, and in four salts with nearly degenerate d orbitals Fe's Mössbauer splittings were mostly 1.6 to 3 times too large."}, "notes": ["The gradients are for atoms at rest. Vzz is the tensor's principal value of largest size. A coupling is the size of eQVzz/h, for the isotope's tabulated quadrupole moment Q (Stone, IAEA, INDC(NDS)-0833, 2021). A site's number counts its element's sites in the structure's order.", "Spin–orbit coupling is left out, which can move the gradients at and beside Ta and In. In our tests it moved some heavy elements' by next to nothing, and Bi's in Bi₂Se₃ by over half.", "The gradients are those of the magnetic state, whose order, uneven filling of the orbitals or slight distortion can give a site a gradient or an asymmetry that the structure's symmetry forbids. Where it makes a site's atoms differ, the largest is given. An NQR line leaves out the hyperfine field of that order, which would split it.", "The remaining notes are on the crystal's structure and ground state.", "r²SCAN can give a metal moments that are too large, or that the real one lacks, and can choose the wrong order."], "caution": "Some of these results are doubtful; see the notes after them.", "values": {"sites": {"Ti1": {"Vzz_1e21_V_per_m2": -1.77, "asymmetry": 0.03, "isotope": "49Ti", "quadrupole_coupling_size_MHz": 10.6, "highest_NQR_line_MHz": 2.27}, "Ti2": {"Vzz_1e21_V_per_m2": 2.01, "asymmetry": 0.7, "isotope": "49Ti", "quadrupole_coupling_size_MHz": 12.0, "highest_NQR_line_MHz": 2.44}, "Ta": {"Vzz_1e21_V_per_m2": 26.5, "asymmetry": 0.36, "isotope": "181Ta", "quadrupole_coupling_size_MHz": 2031, "highest_NQR_line_MHz": 430}, "In": {"Vzz_1e21_V_per_m2": 4.79, "asymmetry": 0.78, "Vzz_axis": "along b", "isotope": "115In", "quadrupole_coupling_size_MHz": 89.5, "highest_NQR_line_MHz": 14.2}}}, "structure": {"cell": {"a": 9.935, "b": 3.591, "c": 6.387, "beta": 109.18}, "sites": [["Ti", "4i", 0.3299, 0, 0.1551], ["Ti", "4i", 0.3309, 0, 0.6746], ["Ta", "2a", 0, 0, 0], ["In", "2c", 0, 0, 0.5]], "relaxed_in": "r²SCAN", "starting_structure": "a calculated one from the Alexandria database"}, "ground_state": {"method": "r²SCAN", "program": "dft", "energy_above_hull_meV_per_atom": 50, "magnetic_order": "antiferromagnetic"}, "notes_on_the_results": {"notes": ["By Löwdin's projections, In's p orbital along the axis of Vzz holds 0.89 electrons, and the two across it 0.99 each on average. These counts move charge from anions to cations, so they compare only between sites with like neighbours, and to about 0.03 electron. In our tests an imbalance of under 0.2 electron followed the gradient poorly.", "At Ti1, Ti2 and Ta, a coarser mesh of k-points may change the gradient by up to a quarter, or by 0.04 × 10²¹ V/m² where it is small.", "The remaining notes are on the crystal's structure and ground state.", "In its magnetic order, a distortion strains the crystal by up to 0.3%, which is averaged out in the structure that is given."]}, "run_times": {"this_property": ["r²SCAN single point with electric field gradients, 2 runs (12 atoms, spin-polarised): 1.9 min (480 k-points) and 3.0 min (960 k-points) on 16 vCPUs (AMD EPYC).", "r²SCAN single point (12 atoms, 432 k-points, spin-polarised): 84 s on 16 vCPUs (AMD EPYC).", "Together these used 1.7 vCPU-hours."]}}